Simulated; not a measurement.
{"material": "amorphous SiO₂/largely crystalline HfO₂ with an oxide layer of 50% Po and 50% Y, at 3.6×10¹⁴ cations/cm²", "family": "thinner and thicker dipole layers between amorphous silica and largely crystalline hafnia", "design": {"dopant": "Y", "codopant": "Po", "share": 50, "cations": 4}, "added_cations_1e14_per_cm2": {"Po": 1.81, "Y": 1.81}, "method": "Learned potentials made this structure. NEP89 quenched the two films, and PET-MAD relaxed them, and then, with every mass set to 25 u, melted the middle of the stack at 5000 K, held it at 3200 K for 4.5 ps, cooled it to 1400 K in 9 ps and then to 100 K, and relaxed it. r²SCAN at 500 eV (PAW, Γ point, dipole correction) then relaxed it for up to 12 steps, towards 0.12 eV/Å. Atoms tagged 0 stayed where the potentials put them, and those tagged 2 moved as one body. The undoped stacks' and crystalline oxides' values were calculated beforehand in the DFT code, with the same PAW files. A threshold shift is the vacuum step of a blank, which is the same stack with a layer of HfO₂, less this stack's. The blank's layer has as many cations as this one. What HSE06 adds to the blank is taken from a blank with eight. No cell was tested for whether bonds still join the silica to the hafnia.", "check_against_measurements": "At this dose the method failed its check. With La, Al and Y, mean shifts from the blank were 0.165 V off, where predicting no shift gives 0.166, though the three came out in the measured order. From the stack with no layer, which wasn't the check's zero, they were 0.05 V off. The measured values were interpolated or scaled from other doses, and the other elements and quantities are unchecked at this one. No measured shift was compared for Po. Measured with Y alone, in other stacks: −0.14 V for 0.1 nm of its oxide, and −0.22 V for 0.7 nm (Zheng et al., IEEE Transactions on Electron Devices, 2022).", "limits": "There is no silicon channel, gate metal or fixed charge, and the layer was put at the interface by hand. The potentials have no explicit long-range electrostatics. PET-MAD's energies favour large dipoles more than r²SCAN's do, so it probably exaggerates differences between layers. The slab's free faces can set its gap. The melt's height is fixed by an assumed volume for each oxide, which the added thickness mostly repeats.", "note": "This is one small glass. Its step scatters from glass to glass by 0.6 to 1.2 V, depending on the layer, so only the mean of many is a prediction. A state's shares are as the DFT code divides it among the atoms, and another division would give other shares.", "zero_of_the_shifts": "The blank only adds HfO₂ to HfO₂, which should shift nothing, yet its vacuum step lies 0.21 ± 0.05 V from that of the stack with no layer, for an unknown cause. So the zero of these shifts is unsure by about that much, and those from the blank were mostly more negative than the measured ones.", "threshold_shift_of_all_cells_V": {"mean": -0.517, "standard_error": 0.073, "cells": 127, "mean_from_the_stack_with_no_layer": -0.297}, "r2SCAN": {"vacuum_step_hafnia_less_silica_eV": -0.146, "slab_gap_eV": 0.714, "highest_filled_state_shares": {"O": 0.94, "Si": 0.0, "Hf": 0.05, "Po": 0.01, "Y": 0.0}, "lowest_empty_state_shares": {"O": 0.46, "Si": 0.02, "Hf": 0.01, "Po": 0.51, "Y": 0.0}, "threshold_shift_V": -0.531, "largest_force_left_eV_per_angstrom": 0.108, "dopants": {"Po": {"effective_coordination_number": 3.33, "oxygen_bond_angstrom": 2.077, "share_of_its_oxygens_on_Si": 0.29, "share_of_its_oxygens_on_Hf": 0.71}, "Y": {"effective_coordination_number": 4.68, "oxygen_bond_angstrom": 2.189, "share_of_its_oxygens_on_Si": 0.2, "share_of_its_oxygens_on_Hf": 0.9}}, "Si_O_Si_bridges": 45, "oxygens_on_one_Si": 6, "O_O_bonds": 0}, "structure_from_the_learned_potentials": {"cell_angstrom": [10.5, 10.5, 28.0], "elements": "O Si O Si O O O O O O Si O Si O O O O Si O Si O O O Si O O Si O O O O Si Si Si O O Si O Si O O O O O O O Si Si Si O Si O Si Si O Si O O O O Si O Si Si O O O O O O Si O O Hf O O O O O O O Hf O O Hf O O Hf Hf Hf Hf O O O O O Hf O O O O O Hf O Hf Hf Hf O Hf O Hf Hf O O O Hf O Hf Hf O O O O Hf O O O O O O Hf O O Hf O O Hf O O Hf Hf O O O Po Y Po O O O O O Y O O", "tags": "10001100010110110101101110011001111100011100111000100111100001000000010011211212221112221112221121211221212112211211211221221222211222112112221111111111111", "positions_angstrom": [[9.057, 3.765, 11.716], [8.499, 0.38, 6.544], [6.005, 5.307, 8.136], [9.253, 5.872, 7.079], [6.434, 4.34, 12.562], [7.059, 3.78, 10.015], [2.183, 1.842, 8.324], [8.112, 10.235, 7.987], [0.698, 2.908, 6.404], [6.854, 9.695, 11.821], [9.8, 2.844, 7.251], [10.038, 5.848, 10.436], [0.957, 1.964, 9.451], [5.594, 0.103, 7.517], [0.836, 3.334, 10.365], [9.047, 0.399, 11.068], [1.512, 9.627, 7.993], [6.518, 8.382, 10.867], [10.091, 1.973, 8.588], [9.258, 7.186, 9.944], [4.511, 3.74, 10.082], [7.318, 10.379, 5.532], [6.698, 0.959, 9.882], [6.434, 4.831, 14.18], [6.3, 8.951, 9.369], [7.854, 5.862, 6.246], [1.434, 7.113, 6.23], [0.389, 9.804, 12.514], [2.902, 8.973, 12.488], [1.994, 0.681, 5.964], [9.397, 4.352, 7.617], [1.51, 8.93, 13.387], [10.404, 10.023, 10.974], [10.444, 4.466, 11.209], [1.084, 7.376, 13.482], [5.101, 7.78, 11.356], [5.011, 2.874, 6.329], [5.503, 6.865, 6.028], [4.252, 7.87, 6.036], [7.817, 7.382, 10.741], [1.449, 9.719, 14.792], [0.979, 0.586, 10.331], [9.069, 6.907, 8.342], [4.816, 9.271, 5.32], [10.123, 8.58, 10.242], [6.178, 6.458, 14.126], [7.464, 3.546, 11.579], [2.5, 8.381, 8.385], [2.096, 2.129, 6.72], [8.59, 2.023, 6.521], [3.471, 7.873, 11.407], [5.71, 4.23, 5.748], [5.738, 3.947, 9.012], [1.865, 5.988, 13.069], [3.048, 4.822, 17.033], [7.474, 0.595, 11.282], [0.766, 4.934, 12.498], [1.685, 7.072, 7.849], [0.053, 6.23, 6.111], [9.991, 10.393, 6.238], [1.025, 9.971, 6.463], [5.165, 4.177, 15.031], [6.66, 10.376, 8.699], [6.28, 5.552, 6.535], [3.852, 8.416, 7.503], [5.303, 1.534, 5.447], [3.381, 3.003, 6.295], [5.571, 2.79, 7.873], [1.128, 8.597, 5.635], [1.321, 7.839, 18.795], [5.718, 0.02, 5.894], [2.946, 6.941, 5.544], [1.555, 2.559, 18.525], [4.569, 0.459, 15.62], [6.54, 9.208, 20.86], [4.736, 5.264, 19.068], [1.406, 0.01, 19.021], [6.537, 3.961, 20.861], [6.787, 2.98, 17.572], [8.29, 3.635, 22.672], [8.289, 8.886, 22.673], [4.787, 5.075, 21.154], [3.099, 10.442, 16.908], [8.689, 10.437, 15.266], [10.321, 1.394, 18.537], [10.038, 9.209, 20.856], [1.296, 1.193, 22.619], [8.288, 10.324, 21.146], [1.074, 4.108, 17.256], [3.174, 1.274, 18.506], [8.259, 9.494, 16.917], [10.041, 1.234, 20.665], [4.79, 1.193, 22.619], [3.036, 3.962, 20.862], [4.177, 1.649, 13.959], [7.193, 1.97, 12.096], [4.79, 10.323, 21.147], [4.789, 0.067, 19.088], [1.287, 3.633, 22.68], [1.274, 5.281, 19.006], [8.215, 8.044, 18.728], [6.539, 6.485, 20.67], [3.038, 7.739, 22.251], [8.296, 5.457, 18.986], [3.038, 2.486, 22.246], [4.973, 3.993, 17.465], [10.039, 2.488, 22.247], [3.93, 2.329, 16.533], [1.454, 9.119, 17.179], [1.284, 8.886, 22.674], [1.288, 5.073, 21.154], [9.97, 6.883, 18.536], [9.791, 2.937, 17.414], [3.041, 1.239, 20.659], [8.329, 0.398, 18.652], [3.0, 6.577, 18.419], [4.784, 3.633, 22.675], [6.561, 6.87, 18.594], [3.205, 3.486, 14.772], [10.042, 3.958, 20.86], [8.282, 1.196, 22.617], [0.197, 0.388, 16.896], [1.295, 6.445, 22.623], [1.287, 10.325, 21.146], [2.637, 7.602, 16.678], [3.043, 6.489, 20.667], [3.037, 9.213, 20.864], [10.038, 6.485, 20.67], [8.29, 6.445, 22.625], [2.617, 5.383, 14.334], [6.356, 1.299, 18.538], [6.537, 1.235, 20.661], [4.79, 8.882, 22.673], [6.54, 7.737, 22.251], [3.029, 3.527, 12.646], [6.304, 5.572, 17.046], [10.039, 7.741, 22.249], [4.749, 7.671, 18.295], [6.864, 8.057, 16.569], [6.537, 2.488, 22.244], [8.29, 5.075, 21.152], [4.789, 6.442, 22.629], [4.848, 9.186, 14.771], [4.7, 2.58, 18.921], [4.313, 2.36, 11.782], [10.493, 0.943, 14.909], [5.117, 7.399, 15.672], [10.006, 8.396, 17.007], [2.878, 6.442, 11.848], [7.829, 4.368, 14.781], [6.223, 0.335, 16.752], [1.358, 2.956, 15.455], [8.269, 4.439, 16.872], [10.2, 5.587, 16.964], [2.878, 8.323, 9.946]]}, "structure_after_r2SCAN": {"cell_angstrom": [10.5, 10.5, 28.0], "elements": "O Si O Si O O O O O O Si O Si O O O O Si O Si O O O Si O O Si O O O O Si Si Si O O Si O Si O O O O O O O Si Si Si O Si O Si Si O Si O O O O Si O Si Si O O O O O O Si O O Hf O O O O O O O Hf O O Hf O O Hf Hf Hf Hf O O O O O Hf O O O O O Hf O Hf Hf Hf O Hf O Hf Hf O O O Hf O Hf Hf O O O O Hf O O O O O O Hf O O Hf O O Hf O O Hf Hf O O O Po Y Po O O O O O Y O O", "tags": "10001100010110110101101110011001111100011100111000100111100001000000010011211212221112221112221121211221212112211211211221221222211222112112221111111111111", "positions_angstrom": [[9.152, 3.746, 11.545], [8.499, 0.38, 6.544], [6.005, 5.307, 8.136], [9.253, 5.872, 7.079], [6.511, 4.317, 12.358], [7.105, 3.676, 9.905], [2.183, 1.842, 8.324], [8.112, 10.235, 7.987], [0.698, 2.908, 6.404], [6.904, 9.658, 11.805], [9.8, 2.844, 7.251], [10.158, 5.882, 10.396], [0.969, 1.978, 9.432], [5.594, 0.103, 7.517], [0.931, 3.376, 10.288], [9.099, 0.338, 11.022], [1.512, 9.627, 7.993], [6.593, 8.343, 10.848], [10.091, 1.973, 8.588], [9.334, 7.196, 9.925], [4.536, 3.848, 10.088], [7.318, 10.379, 5.532], [6.696, 0.933, 9.898], [6.745, 4.972, 13.918], [6.346, 8.936, 9.358], [7.854, 5.862, 6.246], [1.434, 7.113, 6.23], [0.55, 9.782, 12.434], [3.079, 8.914, 12.413], [1.994, 0.681, 5.964], [9.397, 4.352, 7.617], [1.681, 8.898, 13.272], [10.482, 10.008, 10.936], [10.541, 4.487, 11.14], [1.195, 7.365, 13.367], [5.186, 7.679, 11.269], [5.011, 2.874, 6.329], [5.503, 6.865, 6.028], [4.252, 7.87, 6.036], [7.908, 7.374, 10.725], [1.78, 9.743, 14.624], [1.021, 0.619, 10.322], [9.069, 6.907, 8.342], [4.816, 9.271, 5.32], [10.213, 8.578, 10.182], [6.505, 6.57, 13.782], [7.575, 3.493, 11.451], [2.5, 8.381, 8.385], [2.096, 2.129, 6.72], [8.59, 2.023, 6.521], [3.571, 7.818, 11.311], [5.71, 4.23, 5.748], [5.738, 3.947, 9.012], [1.964, 5.981, 12.937], [3.505, 4.845, 16.655], [7.535, 0.547, 11.264], [0.84, 4.902, 12.462], [1.685, 7.072, 7.849], [0.053, 6.23, 6.111], [9.991, 10.393, 6.238], [1.025, 9.971, 6.463], [5.53, 4.323, 14.819], [6.66, 10.376, 8.699], [6.28, 5.552, 6.535], [3.852, 8.416, 7.503], [5.303, 1.534, 5.447], [3.381, 3.003, 6.295], [5.571, 2.79, 7.873], [1.128, 8.597, 5.635], [1.842, 7.924, 18.45], [5.718, 0.02, 5.894], [2.946, 6.941, 5.544], [2.029, 2.638, 18.211], [5.096, 0.569, 15.352], [7.062, 9.312, 20.501], [5.219, 5.386, 18.696], [1.919, 0.108, 18.651], [7.06, 4.065, 20.502], [7.282, 3.066, 17.167], [8.812, 3.739, 22.313], [8.812, 8.99, 22.314], [5.31, 5.18, 20.796], [3.59, 10.538, 16.566], [9.114, 10.534, 14.893], [10.808, 1.484, 18.232], [10.561, 9.313, 20.497], [1.818, 1.297, 22.261], [8.81, 10.428, 20.788], [1.513, 4.184, 16.989], [3.682, 1.378, 18.183], [8.842, 9.598, 16.597], [10.564, 1.339, 20.306], [5.312, 1.297, 22.26], [3.558, 4.066, 20.503], [4.681, 1.812, 13.693], [7.298, 1.948, 12.044], [5.312, 10.427, 20.788], [5.303, 0.174, 18.714], [1.809, 3.737, 22.321], [1.778, 5.387, 18.645], [8.764, 8.157, 18.4], [7.061, 6.589, 20.311], [3.56, 7.843, 21.892], [8.803, 5.559, 18.594], [3.56, 2.59, 21.888], [5.492, 4.094, 17.142], [10.561, 2.593, 21.889], [4.398, 2.408, 16.253], [1.948, 9.211, 16.858], [1.807, 8.99, 22.315], [1.811, 5.178, 20.795], [10.483, 6.961, 18.181], [10.242, 3.015, 17.096], [3.564, 1.343, 20.3], [8.828, 0.494, 18.339], [3.509, 6.67, 18.076], [5.307, 3.737, 22.316], [7.122, 6.985, 18.244], [3.571, 3.622, 14.637], [10.564, 4.062, 20.502], [8.804, 1.3, 22.258], [0.525, 0.384, 16.624], [1.817, 6.55, 22.264], [1.81, 10.429, 20.787], [3.175, 7.694, 16.33], [3.566, 6.593, 20.308], [3.56, 9.318, 20.506], [10.561, 6.589, 20.311], [8.813, 6.549, 22.266], [2.862, 5.434, 14.122], [6.872, 1.41, 18.209], [7.059, 1.34, 20.302], [5.312, 8.987, 22.314], [7.062, 7.841, 21.893], [3.105, 3.436, 12.499], [6.82, 5.687, 16.691], [10.561, 7.845, 21.89], [5.283, 7.768, 17.855], [7.408, 8.193, 16.227], [7.059, 2.592, 21.886], [8.813, 5.179, 20.793], [5.311, 6.546, 22.27], [5.291, 9.323, 14.471], [5.228, 2.69, 18.593], [4.485, 2.396, 11.685], [10.908, 1.044, 14.662], [5.585, 7.571, 15.435], [10.53, 8.411, 16.629], [2.9, 6.396, 11.648], [8.188, 4.493, 14.375], [6.73, 0.43, 16.43], [1.782, 2.95, 15.215], [8.747, 4.536, 16.47], [10.68, 5.655, 16.602], [2.933, 8.367, 9.914]]}, "run_times": ["melt and quench of 2 cells with the learned potential PET-MAD, 64 runs (155 atoms): 2,011 to 4,575 s each on 4 vCPUs (AMD EPYC, Intel Xeon).", "r²SCAN relaxation, 128 runs (155 atoms): 317 to 1,698 s each on 16 vCPUs (AMD EPYC, Intel Xeon).", "HSE06 single point, 4 runs (155 atoms): 602 to 861 s each on 16 vCPUs (AMD EPYC)."]}